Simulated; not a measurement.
{"material": "amorphous SiO₂/largely crystalline HfO₂ with an oxide layer of 50% Dy and 50% Sn", "family": "dipole layers between amorphous silica and largely crystalline hafnia", "design": {"dopant": "Sn", "codopant": "Dy", "share": 50}, "added_cations_1e14_per_cm2": {"Dy": 3.63, "Sn": 3.63}, "method": "Learned potentials made this structure. NEP89 quenched the two films, and PET-MAD relaxed them, and then, with every mass set to 25 u, melted the middle of the stack at 5000 K, held it at 3200 K for 4.5 ps, cooled it to 1400 K in 9 ps and then to 100 K, and relaxed it. r²SCAN in our DFT code at 500 eV (PAW, Γ point, dipole correction) then relaxed it for up to 12 steps, towards 0.12 eV/Å. Atoms tagged 0 stayed where the potentials put them, and those tagged 2 moved as one body. The undoped stacks' and crystalline oxides' values were calculated beforehand in our DFT code, with the same PAW files. A threshold shift is the vacuum step of a blank, which is the same stack with a layer of HfO₂, less this stack's. The learned potential is poor for open 4f shells, so it melted Y in place of Dy, and only the DFT relaxation tells the two apart. There Dy is trivalent, with its 4f electrons held in the core, so their levels are left out of the gap.", "check_against_measurements": "This method missed its check: for six elements, differences between mean shifts were 0.32 V off, where 0.25 was allowed and predicting no change gives 0.44. That supports a large change's direction, and not its size. The other quantities are unchecked. Measured with Dy alone, in other stacks: about −0.25 V from a 1 nm cap, of which an unknown share reached the interface (Van Elshocht et al., Journal of Vacuum Science and Technology B 27, 209, 2009). No measured shift was compared for Sn.", "limits": "There is no silicon channel, gate metal or fixed charge, and the layer was put at the interface by hand. The potentials have no explicit long-range electrostatics. PET-MAD's energies favour large dipoles more than r²SCAN's do, so it probably exaggerates differences between layers. The slab's free faces can set its gap. The melt's height is fixed by an assumed volume for each oxide, which the added thickness mostly repeats.", "note": "This is one small glass. Its step scatters from glass to glass by 0.6 to 1.2 V, depending on the layer, so only the mean of many is a prediction. A state's shares are as our DFT code divides it among the atoms, and another division would give other shares.", "caution": "Some of these results are doubtful; see the notes after them.", "zero_of_the_shifts": "The blank only adds HfO₂ to HfO₂, which should shift nothing, yet its vacuum step lies 0.26 ± 0.05 V from that of the stack with no layer, for an unknown cause. So the zero of these shifts is unsure by about that much, and those from the blank were mostly more negative than the measured ones. This layer's mean shift is negative from the blank and positive from the stack with no layer, so the calculation doesn't show which way it moves a threshold.", "threshold_shift_of_all_cells_V": {"mean": -0.231, "standard_error": 0.069, "cells": 121, "mean_from_the_stack_with_no_layer": 0.03}, "r2SCAN": {"vacuum_step_hafnia_less_silica_eV": -0.89, "slab_gap_eV": 2.86, "highest_filled_state_shares": {"O": 0.95, "Si": 0.0, "Hf": 0.05, "Sn": 0.0, "Dy": 0.0}, "lowest_empty_state_shares": {"O": 0.59, "Si": 0.04, "Hf": 0.02, "Sn": 0.33, "Dy": 0.03}, "threshold_shift_V": -0.255, "largest_force_left_eV_per_angstrom": 0.094, "dopants": {"Dy": {"effective_coordination_number": 4.77, "oxygen_bond_angstrom": 2.252, "share_of_its_oxygens_on_Si": 0.38, "share_of_its_oxygens_on_Hf": 0.38}, "Sn": {"effective_coordination_number": 4.39, "oxygen_bond_angstrom": 1.989, "share_of_its_oxygens_on_Si": 0.27, "share_of_its_oxygens_on_Hf": 0.53}}, "Si_O_Si_bridges": 44, "oxygens_on_one_Si": 8, "O_O_bonds": 0}, "structure_from_the_learned_potentials": {"cell_angstrom": [10.5, 10.5, 29.0], "elements": "O O O O O O O O O Si O O Si Si O Si Si Si O O O O O O O Si O O O O O Si O O O O O O O O O O Si Si Si O Si O O O Si O O O Si Si O O Si Si Si O Si O Si Si O O Si O Si Si O Hf O O Hf Hf Hf O O Hf Hf O O O O Hf O O O O Hf Hf Hf Hf Hf O O O O Hf Hf O O O Hf O Hf O O O Hf Hf O O Hf O O Hf O Hf O O O Hf Hf O O O O O O Hf O O O O O O O O O O Sn Dy Sn O O O O O O O O O O O Dy Sn Dy O O Dy O Sn", "tags": "0110111011010100010100100010011100100001110011011111110100010000010011112111221212211112112211111122211222221222112122222212122111112212221211111111111111111111111111", "positions_angstrom": [[2.528, 2.356, 7.842], [2.234, 7.959, 11.138], [0.836, 1.423, 12.626], [9.384, 2.866, 5.569], [3.142, 2.709, 12.311], [9.221, 3.181, 11.579], [9.373, 10.135, 13.688], [5.701, 1.542, 8.227], [5.254, 1.846, 10.879], [2.316, 8.582, 9.647], [9.777, 0.232, 5.839], [8.414, 5.436, 12.511], [1.121, 2.605, 8.616], [8.459, 9.955, 12.367], [4.651, 5.591, 5.299], [5.046, 5.304, 8.453], [5.757, 1.38, 6.614], [10.018, 10.006, 9.781], [10.267, 6.33, 7.654], [9.713, 1.061, 10.082], [6.161, 8.542, 7.957], [0.676, 4.146, 8.459], [2.124, 8.131, 13.846], [8.3, 8.687, 6.287], [2.06, 7.514, 8.44], [2.782, 2.344, 6.223], [3.087, 0.469, 11.563], [6.246, 7.569, 5.514], [6.214, 5.723, 7.422], [9.284, 9.286, 11.08], [1.126, 9.71, 9.688], [9.519, 4.805, 11.482], [2.756, 3.814, 5.535], [6.211, 10.37, 6.14], [7.513, 2.464, 9.785], [10.495, 1.789, 7.774], [9.468, 9.701, 8.293], [2.093, 6.323, 6.13], [4.251, 1.66, 6.001], [3.844, 9.076, 9.314], [1.492, 2.272, 10.147], [6.102, 8.454, 10.576], [6.706, 8.83, 6.46], [8.045, 3.649, 6.155], [3.012, 7.714, 12.529], [5.028, 0.977, 13.462], [3.29, 5.213, 6.118], [4.386, 8.647, 12.582], [0.472, 4.94, 12.103], [4.798, 6.632, 9.333], [4.293, 1.492, 12.126], [5.448, 4.009, 9.338], [7.113, 9.141, 12.799], [5.625, 4.292, 13.28], [1.117, 7.121, 7.169], [8.583, 1.914, 10.845], [1.428, 1.684, 5.574], [7.371, 4.934, 5.327], [9.78, 4.975, 8.421], [1.988, 1.721, 11.569], [6.162, 5.963, 5.816], [6.855, 2.518, 6.179], [9.676, 9.382, 6.722], [8.59, 4.231, 7.595], [10.389, 1.69, 6.143], [5.227, 8.204, 9.24], [3.717, 4.89, 7.648], [0.492, 8.458, 6.477], [5.923, 8.242, 12.172], [9.284, 5.288, 9.936], [5.922, 2.471, 9.541], [4.853, 5.726, 13.257], [3.663, 9.26, 23.701], [3.543, 4.426, 18.115], [0.133, 3.022, 19.899], [9.114, 5.809, 18.105], [1.914, 2.859, 23.271], [1.914, 8.108, 23.268], [0.141, 4.488, 18.446], [7.166, 6.819, 23.637], [3.585, 2.974, 19.658], [3.663, 5.444, 22.17], [5.414, 8.108, 23.269], [0.984, 1.783, 15.204], [3.62, 0.113, 16.008], [7.062, 8.342, 19.861], [7.211, 5.688, 20.052], [0.168, 0.195, 22.17], [0.187, 0.427, 19.912], [4.085, 6.292, 17.288], [0.162, 4.01, 23.694], [5.413, 9.575, 21.881], [1.855, 1.849, 19.642], [5.46, 2.132, 19.606], [5.398, 7.14, 19.506], [0.118, 9.654, 18.128], [7.392, 4.586, 18.28], [5.378, 8.718, 17.947], [0.165, 6.82, 23.637], [3.665, 1.57, 23.643], [1.915, 4.324, 21.879], [7.096, 9.837, 18.371], [3.663, 9.788, 18.37], [8.916, 9.579, 21.877], [1.916, 1.597, 21.689], [8.917, 6.85, 21.683], [8.914, 2.857, 23.264], [0.165, 9.262, 23.695], [8.954, 1.877, 19.56], [7.161, 4.008, 23.69], [5.411, 1.596, 21.683], [7.165, 1.569, 23.634], [8.826, 7.209, 19.545], [1.937, 7.114, 19.52], [5.414, 6.847, 21.685], [7.069, 5.269, 15.736], [5.412, 2.858, 23.264], [8.913, 4.327, 21.876], [8.92, 1.599, 21.681], [0.164, 5.444, 22.169], [1.917, 6.846, 21.685], [7.164, 0.192, 22.168], [1.967, 0.632, 17.963], [3.664, 4.011, 23.696], [8.784, 8.653, 18.038], [7.163, 5.444, 22.168], [3.664, 0.193, 22.174], [0.252, 5.68, 20.079], [3.763, 3.343, 16.376], [5.822, 8.478, 15.195], [3.709, 5.713, 19.933], [3.492, 0.423, 20.052], [1.917, 9.572, 21.877], [8.915, 8.11, 23.265], [7.24, 0.514, 20.014], [3.664, 6.819, 23.64], [0.164, 1.569, 23.64], [5.412, 4.325, 21.874], [3.656, 8.272, 19.761], [7.165, 9.26, 23.694], [7.308, 3.046, 19.741], [1.709, 3.178, 17.933], [8.917, 0.626, 17.966], [1.191, 5.038, 15.248], [5.717, 6.766, 16.152], [2.306, 6.639, 15.81], [2.521, 1.871, 16.411], [1.736, 5.756, 17.971], [7.907, 0.925, 11.928], [6.573, 6.479, 17.918], [3.497, 6.132, 12.449], [8.878, 3.148, 14.532], [4.36, 6.137, 14.763], [1.974, 8.52, 17.827], [9.017, 3.261, 17.828], [0.174, 8.177, 19.636], [6.047, 6.726, 12.734], [5.344, 0.721, 18.235], [9.049, 1.21, 15.805], [5.408, 10.385, 15.091], [0.567, 3.627, 13.816], [5.508, 3.844, 18.272], [7.028, 0.469, 16.011], [0.975, 10.171, 14.12], [0.074, 9.978, 16.124], [7.513, 4.472, 13.972]]}, "structure_after_r2SCAN": {"cell_angstrom": [10.5, 10.5, 29.0], "elements": "O O O O O O O O O Si O O Si Si O Si Si Si O O O O O O O Si O O O O O Si O O O O O O O O O O Si Si Si O Si O O O Si O O O Si Si O O Si Si Si O Si O Si Si O O Si O Si Si O Hf O O Hf Hf Hf O O Hf Hf O O O O Hf O O O O Hf Hf Hf Hf Hf O O O O Hf Hf O O O Hf O Hf O O O Hf Hf O O Hf O O Hf O Hf O O O Hf Hf O O O O O O Hf O O O O O O O O O O Sn Dy Sn O O O O O O O O O O O Dy Sn Dy O O Dy O Sn", "tags": "0110111011010100010100100010011100100001110011011111110100010000010011112111221212211112112211111122211222221222112122222212122111112212221211111111111111111111111111", "positions_angstrom": [[2.528, 2.356, 7.842], [2.247, 7.929, 11.078], [0.788, 1.398, 12.502], [9.384, 2.866, 5.569], [3.172, 2.68, 12.324], [9.139, 3.205, 11.564], [9.532, 10.063, 13.591], [5.701, 1.542, 8.227], [5.22, 1.819, 10.829], [2.352, 8.596, 9.612], [9.777, 0.232, 5.839], [8.756, 5.464, 12.629], [1.121, 2.605, 8.616], [8.573, 9.906, 12.307], [4.651, 5.591, 5.299], [5.046, 5.304, 8.453], [5.757, 1.38, 6.614], [10.084, 10.034, 9.742], [10.267, 6.33, 7.654], [9.748, 1.083, 10.058], [6.161, 8.542, 7.957], [0.676, 4.146, 8.459], [2.309, 8.052, 13.715], [8.3, 8.687, 6.287], [2.06, 7.514, 8.44], [2.782, 2.344, 6.223], [3.084, 0.432, 11.638], [6.246, 7.569, 5.514], [6.214, 5.723, 7.422], [9.391, 9.266, 11.022], [1.193, 9.757, 9.633], [9.655, 4.777, 11.434], [2.756, 3.814, 5.535], [6.211, 10.37, 6.14], [7.51, 2.418, 9.775], [10.495, 1.789, 7.774], [9.468, 9.701, 8.293], [2.093, 6.323, 6.13], [4.251, 1.66, 6.001], [3.888, 9.078, 9.32], [1.558, 2.265, 10.122], [6.255, 8.446, 10.491], [6.706, 8.83, 6.46], [8.045, 3.649, 6.155], [3.152, 7.632, 12.378], [5.173, 0.958, 13.379], [3.29, 5.213, 6.118], [4.501, 8.577, 12.362], [0.672, 4.742, 11.889], [4.81, 6.631, 9.344], [4.325, 1.469, 12.115], [5.468, 4.012, 9.334], [7.25, 9.061, 12.742], [5.82, 4.186, 12.988], [1.117, 7.121, 7.169], [8.594, 1.896, 10.828], [1.428, 1.684, 5.574], [7.371, 4.934, 5.327], [9.78, 4.975, 8.421], [2.01, 1.722, 11.553], [6.162, 5.963, 5.816], [6.855, 2.518, 6.179], [9.676, 9.382, 6.722], [8.59, 4.231, 7.595], [10.389, 1.69, 6.143], [5.265, 8.195, 9.241], [3.717, 4.89, 7.648], [0.492, 8.458, 6.477], [6.06, 8.183, 12.076], [9.294, 5.301, 9.932], [5.923, 2.468, 9.53], [5.013, 5.612, 13.035], [3.935, 9.429, 23.371], [3.817, 4.52, 17.856], [0.405, 3.176, 19.578], [9.39, 5.976, 17.788], [2.186, 3.028, 22.941], [2.187, 8.277, 22.939], [0.408, 4.637, 18.113], [7.438, 6.988, 23.308], [3.86, 3.112, 19.376], [3.936, 5.613, 21.84], [5.687, 8.276, 22.94], [1.244, 1.789, 14.945], [3.788, 0.148, 15.792], [7.296, 8.5, 19.526], [7.466, 5.868, 19.709], [0.44, 0.363, 21.84], [0.447, 0.582, 19.611], [4.345, 6.41, 17.051], [0.434, 4.178, 23.364], [5.685, 9.743, 21.551], [2.115, 1.997, 19.34], [5.756, 2.282, 19.289], [5.664, 7.281, 19.169], [0.399, 9.778, 17.876], [7.671, 4.735, 17.939], [5.622, 8.887, 17.584], [0.437, 6.989, 23.307], [3.938, 1.738, 23.313], [2.187, 4.492, 21.549], [7.349, 9.979, 18.039], [3.91, 9.917, 18.079], [9.189, 9.747, 21.547], [2.189, 1.766, 21.359], [9.19, 7.018, 21.353], [9.186, 3.026, 22.934], [0.437, 9.43, 23.365], [9.22, 2.045, 19.224], [7.434, 4.177, 23.36], [5.683, 1.764, 21.353], [7.438, 1.737, 23.304], [9.068, 7.365, 19.224], [2.21, 7.248, 19.224], [5.686, 7.015, 21.356], [7.247, 5.206, 15.536], [5.685, 3.027, 22.934], [9.186, 4.495, 21.546], [9.192, 1.767, 21.351], [0.436, 5.612, 21.839], [2.189, 7.014, 21.356], [7.437, 0.361, 21.838], [2.196, 0.753, 17.681], [3.937, 4.18, 23.367], [9.052, 8.81, 17.744], [7.436, 5.612, 21.839], [3.937, 0.362, 21.845], [0.532, 5.828, 19.75], [4.045, 3.406, 16.087], [5.654, 8.37, 14.792], [3.98, 5.847, 19.625], [3.753, 0.57, 19.733], [2.189, 9.741, 21.547], [9.188, 8.279, 22.936], [7.498, 0.698, 19.663], [3.936, 6.987, 23.311], [0.437, 1.738, 23.311], [5.684, 4.494, 21.545], [3.943, 8.409, 19.459], [7.437, 9.428, 23.364], [7.582, 3.222, 19.43], [1.992, 3.302, 17.634], [9.215, 0.775, 17.62], [1.28, 5.055, 15.18], [5.911, 6.746, 15.855], [2.52, 6.665, 15.6], [2.766, 1.975, 16.138], [2.029, 5.876, 17.695], [7.975, 0.875, 11.918], [6.88, 6.666, 17.563], [3.655, 6.061, 12.242], [8.973, 3.004, 14.395], [4.541, 5.949, 14.555], [2.243, 8.629, 17.552], [9.279, 3.437, 17.554], [0.438, 8.32, 19.341], [6.204, 6.641, 12.551], [5.583, 0.902, 17.892], [9.247, 1.004, 15.431], [5.554, 10.299, 14.956], [0.623, 3.646, 13.774], [5.778, 3.993, 17.961], [7.259, 0.172, 15.83], [1.227, 10.134, 13.898], [0.38, 9.966, 15.847], [7.653, 4.342, 13.809]]}, "notes_on_the_results": {"known_limit": "Where our DFT code holds a lanthanide's 4f shell in the core, it uses pslibrary's PAW files with an added f projector. That projector was set by agreement with VASP, so a repeat in VASP isn't wholly independent. "}, "run_times": ["melt and quench of 2 cells with the learned potential PET-MAD, 64 runs (166 atoms): 2,540 to 7,335 s each on 4 vCPUs (AMD EPYC, Intel Xeon).", "r²SCAN relaxation in our DFT code, 127 runs (166 atoms): 110 to 2,167 s each on 16 vCPUs (AMD EPYC, Intel Xeon).", "HSE06 single point in our DFT code, 3 runs (166 atoms): 571 to 743 s each on 16 vCPUs (AMD EPYC)."]}